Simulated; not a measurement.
{"material": "amorphous Ca₀.₅Si₀.₅O₁.₂₉N₀.₁₄ on 4H-SiC", "family": "amorphous insulators on GaN and silicon carbide", "design": {"channel": "4H-SiC", "host": "Si", "guest": "Ca", "share": 0.5, "nitrogen": 0.1}, "what": "one cell of amorphous Ca₀.₅Si₀.₅O₁.₂₉N₀.₁₄", "formula": "Ca24N6O63Si24", "method": "Quenched from the melt with the learned potential PET-MAD, which also gave the vibrations, and relaxed with its cell in r²SCAN (our DFT code). The gap with vibrations is from one snapshot, so its difference from the gap at rest is noisy. A gap is at Γ. It passes over one filled level for every 20 anions, and up to as many empty ones that are spread over fewer than ten atoms. The optical permittivity is from r²SCAN in VASP.", "check_against_measurements": {"summary": "Barriers for holes were compared with 18 photoemission values from three groups, mostly of simple oxides on GaN. A change of insulator within one group's values was 0.63 eV off, against 1.03 eV for predicting no change, but among the metal oxides alone it was hardly better than predicting no change. Barriers for electrons failed the same check (1.6 eV off, no better than no change), and oxynitrides, the interface's own dipole and the other properties are unchecked.", "properties": {"barrier for holes": {"bar": "missed, with an error in a change of 0.63 eV, where 0.5 was allowed and predicting no change gives 1.03", "least_change_taken_as_resolved": "0.65 eV"}}, "failed": {"barrier for electrons": "an error in a change of 1.63 eV, against a bar of 0.50 and 1.60 for predicting no change"}}, "known_limit": "Against 12 measured cases on GaN and SiC, ten of this method's conduction edges were within about 0.8 eV, as often high as low. MgO's was about 3 eV too low, and that of an oxide of Al and Ti 1.5 eV too high. So a change in the barrier for electrons between insulators was no better than predicting none.", "caveats": ["By our own rule, a cell is partly crystallised if its cations' strongest Bragg peak is over half a perfect crystal's. Glassy ones have 0.15 to 0.4 of it, and some lie between.", "The hybrid's gaps of these glasses can miss those of real films by about 2 eV either way. Silica's is 9.9 eV against a measured 8.9 (Afanas'ev and Stesmans, 2000), and MgO's barriers on GaN are 2.3 eV for holes and 0.1 for electrons, against a measured 1.2 and 2.8 (Supardan and colleagues, 2019)."], "quench_ps": 14.1, "partly_crystallised": false, "density_g_cm3": 2.735, "optical_permittivity_zz": 2.714, "gap_ev": {"r2scan": 4.196, "hse06": 5.156, "dielectric_dependent_pbe0": 6.921, "dielectric_dependent_pbe0_with_vibrations": 6.596}, "cations": {"Ca": {"anions_around": 5.917, "median_bond_angstrom": 2.412}, "Si": {"anions_around": 4.0, "median_bond_angstrom": 1.648}}, "largest_force_left_ev_angstrom": 0.034, "structure_from_learned_potential": {"lattice_angstrom": [[11.874, 0.0, 0.0], [0.0, 11.874, 0.0], [0.0, 0.0, 11.874]], "sites_fractional": [["O", 0.369, 0.0936, 0.3459], ["O", 0.2374, 0.3702, 0.6271], ["O", 0.4081, 0.1426, 0.8701], ["O", 0.7645, 0.8619, 0.4616], ["Ca", 0.0036, 0.1499, 0.3677], ["Ca", 0.7649, 0.2598, 0.2107], ["Ca", 0.0457, 0.4549, 0.1968], ["Ca", 0.6955, 0.8017, 0.0587], ["O", 0.2466, 0.4037, 0.2889], ["Si", 0.7988, 0.2651, 0.9303], ["O", 0.0851, 0.8179, 0.5877], ["Si", 0.1102, 0.1198, 0.845], ["Si", 0.9782, 0.5401, 0.4703], ["O", 0.8514, 0.7262, 0.9796], ["Ca", 0.0392, 0.3727, 0.8416], ["Si", 0.9284, 0.9663, 0.1414], ["Ca", 0.2579, 0.7597, 0.4732], ["O", 0.7516, 0.5484, 0.6872], ["O", 0.8745, 0.285, 0.8199], ["Ca", 0.1606, 0.8869, 0.0463], ["O", 0.3906, 0.7916, 0.0709], ["Ca", 0.2551, 0.2289, 0.2177], ["O", 0.5145, 0.9258, 0.2095], ["Ca", 0.2142, 0.4621, 0.4653], ["O", 0.3042, 0.3797, 0.0517], ["O", 0.8095, 0.9807, 0.0706], ["Ca", 0.7549, 0.6969, 0.5531], ["Si", 0.6481, 0.4568, 0.0584], ["O", 0.6769, 0.4298, 0.1916], ["O", 0.6224, 0.603, 0.4191], ["O", 0.1588, 0.2293, 0.768], ["O", 0.0719, 0.2063, 0.9487], ["O", 0.8803, 0.2398, 0.048], ["Ca", 0.5466, 0.4237, 0.3475], ["O", 0.2601, 0.6133, 0.353], ["O", 0.325, 0.1615, 0.6496], ["O", 0.6509, 0.1372, 0.1176], ["O", 0.0169, 0.0536, 0.0789], ["O", 0.446, 0.5113, 0.5259], ["Ca", 0.5496, 0.234, 0.9719], ["Si", 0.1684, 0.6684, 0.8766], ["Si", 0.5116, 0.6287, 0.4998], ["Si", 0.2128, 0.4836, 0.02], ["Si", 0.4021, 0.9063, 0.1389], ["N", 0.2574, 0.5594, 0.908], ["O", 0.2347, 0.7904, 0.8641], ["O", 0.4145, 0.7149, 0.7713], ["O", 0.5142, 0.4183, 0.027], ["Si", 0.4208, 0.3969, 0.1281], ["O", 0.9327, 0.471, 0.5826], ["Si", 0.2907, 0.5316, 0.251], ["Ca", 0.7731, 0.5919, 0.2553], ["Si", 0.5451, 0.6687, 0.7546], ["O", 0.9096, 0.0066, 0.2699], ["N", 0.987, 0.8373, 0.1337], ["O", 0.7277, 0.9724, 0.6503], ["O", 0.7357, 0.2769, 0.5834], ["O", 0.2111, 0.5605, 0.1383], ["Si", 0.0089, 0.1909, 0.0687], ["Ca", 0.8934, 0.8185, 0.3263], ["N", 0.7178, 0.3785, 0.9636], ["Si", 0.0561, 0.6985, 0.6362], ["O", 0.922, 0.6768, 0.6589], ["Ca", 0.8332, 0.13, 0.7134], ["O", 0.089, 0.6102, 0.5316], ["O", 0.6186, 0.9581, 0.9784], ["O", 0.0548, 0.2538, 0.1786], ["O", 0.5356, 0.5391, 0.7935], ["Si", 0.4366, 0.1754, 0.7345], ["O", 0.4083, 0.924, 0.8496], ["O", 0.309, 0.8762, 0.6571], ["O", 0.2472, 0.9429, 0.4471], ["Si", 0.9586, 0.7151, 0.0617], ["Ca", 0.4448, 0.6276, 0.01], ["O", 0.1293, 0.1753, 0.5477], ["O", 0.0158, 0.0641, 0.7652], ["Ca", 0.6425, 0.3933, 0.6972], ["O", 0.5899, 0.9891, 0.4546], ["O", 0.0361, 0.4565, 0.3852], ["N", 0.7248, 0.1429, 0.9053], ["O", 0.6459, 0.5929, 0.0428], ["O", 0.5709, 0.6796, 0.6189], ["Ca", 0.6074, 0.9453, 0.7936], ["Ca", 0.7632, 0.5931, 0.8865], ["Si", 0.752, 0.2284, 0.4581], ["Ca", 0.3651, 0.466, 0.7409], ["Ca", 0.5417, 0.1068, 0.2791], ["Ca", 0.4184, 0.0105, 0.5341], ["O", 0.9411, 0.6094, 0.1489], ["O", 0.5181, 0.0817, 0.6863], ["O", 0.1588, 0.0821, 0.2895], ["Si", 0.2065, 0.2388, 0.6379], ["Ca", 0.1462, 0.9858, 0.627], ["O", 0.3711, 0.0153, 0.0511], ["O", 0.9306, 0.518, 0.8123], ["Si", 0.2632, 0.0077, 0.3286], ["O", 0.4459, 0.7376, 0.4528], ["N", 0.4251, 0.5162, 0.2046], ["O", 0.4772, 0.3039, 0.7486], ["O", 0.6407, 0.247, 0.3757], ["O", 0.4492, 0.2784, 0.1869], ["Ca", 0.5941, 0.8184, 0.3448], ["Si", 0.3425, 0.0285, 0.916], ["O", 0.8874, 0.6281, 0.4194], ["O", 0.1238, 0.6512, 0.7459], ["O", 0.7364, 0.7659, 0.237], ["Si", 0.7143, 0.9786, 0.515], ["O", 0.0907, 0.4309, 0.0107], ["O", 0.8549, 0.2711, 0.3776], ["Si", 0.704, 0.0552, 0.0183], ["Si", 0.8863, 0.542, 0.6902], ["Si", 0.3374, 0.8287, 0.7793], ["O", 0.6302, 0.7439, 0.8266], ["O", 0.0767, 0.7009, 0.9754], ["O", 0.2889, 0.9155, 0.2237], ["O", 0.788, 0.0922, 0.478], ["N", 0.2065, 0.0277, 0.8891]]}, "structure_after_r2scan": {"lattice_angstrom": [[12.264, 0.304, -0.249], [0.304, 11.646, -0.176], [-0.249, -0.176, 11.611]], "sites_fractional": [["O", 0.3751, 0.0874, 0.3478], ["O", 0.2383, 0.371, 0.6248], ["O", 0.4034, 0.1469, 0.8696], ["O", 0.7534, 0.8414, 0.4748], ["Ca", 0.0348, 0.2028, 0.3716], ["Ca", 0.786, 0.2358, 0.229], ["Ca", 0.0677, 0.4598, 0.1957], ["Ca", 0.6863, 0.8079, 0.0615], ["O", 0.2498, 0.4079, 0.2766], ["Si", 0.8001, 0.2708, 0.9312], ["O", 0.0559, 0.8172, 0.554], ["Si", 0.1142, 0.1219, 0.8427], ["Si", 0.9731, 0.4998, 0.4725], ["O", 0.8468, 0.7286, 0.9937], ["Ca", 0.0344, 0.3755, 0.834], ["Si", 0.9306, 0.9761, 0.1369], ["Ca", 0.2538, 0.7607, 0.4765], ["O", 0.7556, 0.537, 0.687], ["O", 0.8703, 0.2876, 0.8195], ["Ca", 0.1567, 0.8934, 0.0487], ["O", 0.3993, 0.7957, 0.0595], ["Ca", 0.2646, 0.2268, 0.1928], ["O", 0.5203, 0.921, 0.2088], ["Ca", 0.2208, 0.4703, 0.464], ["O", 0.3195, 0.3855, 0.0344], ["O", 0.8165, 0.9775, 0.0567], ["Ca", 0.7392, 0.6625, 0.5361], ["Si", 0.6532, 0.4554, 0.0601], ["O", 0.6939, 0.421, 0.1917], ["O", 0.582, 0.599, 0.4351], ["O", 0.1606, 0.2294, 0.7669], ["O", 0.0592, 0.2108, 0.9408], ["O", 0.88, 0.2475, 0.0528], ["Ca", 0.5728, 0.4255, 0.3384], ["O", 0.2576, 0.6196, 0.347], ["O", 0.3248, 0.1591, 0.6464], ["O", 0.6623, 0.1383, 0.1232], ["O", 0.0154, 0.0564, 0.0715], ["O", 0.3923, 0.5702, 0.5552], ["Ca", 0.5471, 0.2237, 0.9761], ["Si", 0.1565, 0.6754, 0.8657], ["Si", 0.4849, 0.6545, 0.5167], ["Si", 0.2188, 0.4864, 0.0061], ["Si", 0.4078, 0.9102, 0.136], ["N", 0.2443, 0.5596, 0.8887], ["O", 0.2278, 0.7933, 0.8689], ["O", 0.4112, 0.7098, 0.7898], ["O", 0.5239, 0.4169, 0.0302], ["Si", 0.4282, 0.3964, 0.1233], ["O", 0.9463, 0.4505, 0.6009], ["Si", 0.2966, 0.5352, 0.2449], ["Ca", 0.799, 0.594, 0.224], ["Si", 0.5405, 0.6673, 0.7674], ["O", 0.9027, 0.0392, 0.259], ["N", 0.9912, 0.8444, 0.1432], ["O", 0.7249, 0.9678, 0.6639], ["O", 0.7354, 0.2541, 0.6029], ["O", 0.2242, 0.5703, 0.1254], ["Si", 0.0077, 0.1966, 0.0646], ["Ca", 0.8792, 0.8591, 0.3394], ["N", 0.7205, 0.3919, 0.9518], ["Si", 0.0355, 0.6997, 0.6137], ["O", 0.9091, 0.6718, 0.6417], ["Ca", 0.8366, 0.1159, 0.7218], ["O", 0.0687, 0.5962, 0.5171], ["O", 0.6203, 0.9713, 0.974], ["O", 0.0595, 0.2631, 0.1739], ["O", 0.54, 0.5336, 0.7952], ["Si", 0.4352, 0.1716, 0.7323], ["O", 0.3992, 0.9251, 0.8489], ["O", 0.2881, 0.861, 0.6595], ["O", 0.2426, 0.9466, 0.4397], ["Si", 0.9636, 0.7225, 0.0631], ["Ca", 0.4476, 0.6259, 0.0042], ["O", 0.1318, 0.1768, 0.5431], ["O", 0.0276, 0.0593, 0.7573], ["Ca", 0.6594, 0.374, 0.7338], ["O", 0.5888, 0.9844, 0.4584], ["O", 0.0447, 0.4129, 0.3932], ["N", 0.7278, 0.1504, 0.9047], ["O", 0.6479, 0.5953, 0.0562], ["O", 0.5625, 0.6964, 0.6334], ["Ca", 0.6018, 0.9327, 0.7901], ["Ca", 0.7641, 0.5933, 0.8934], ["Si", 0.7565, 0.2117, 0.473], ["Ca", 0.3673, 0.4729, 0.7324], ["Ca", 0.545, 0.1064, 0.2829], ["Ca", 0.4187, 0.9865, 0.5295], ["O", 0.9625, 0.6117, 0.1461], ["O", 0.5098, 0.0665, 0.6869], ["O", 0.1693, 0.0958, 0.2777], ["Si", 0.209, 0.2393, 0.637], ["Ca", 0.1345, 0.983, 0.6073], ["O", 0.3865, 0.0291, 0.0567], ["O", 0.9325, 0.5344, 0.8215], ["Si", 0.2675, 0.0128, 0.3241], ["O", 0.4392, 0.7756, 0.4638], ["N", 0.4289, 0.514, 0.2098], ["O", 0.4815, 0.2983, 0.7468], ["O", 0.6528, 0.2414, 0.3802], ["O", 0.4544, 0.2718, 0.1765], ["Ca", 0.5918, 0.8108, 0.3471], ["Si", 0.3434, 0.0363, 0.9205], ["O", 0.867, 0.5647, 0.4127], ["O", 0.1077, 0.673, 0.7315], ["O", 0.7423, 0.7707, 0.2447], ["Si", 0.7078, 0.9666, 0.5261], ["O", 0.1056, 0.4271, 0.0068], ["O", 0.8603, 0.2568, 0.4093], ["Si", 0.7112, 0.0602, 0.0145], ["Si", 0.8868, 0.5408, 0.6931], ["Si", 0.3271, 0.8246, 0.7866], ["O", 0.6215, 0.7387, 0.8504], ["O", 0.0694, 0.712, 0.9672], ["O", 0.296, 0.918, 0.215], ["O", 0.7844, 0.0685, 0.4809], ["N", 0.2096, 0.0388, 0.9094]]}, "run_times": ["r²SCAN and HSE06 on the channel's crystal in our DFT code (8 atoms): 8 s on 16 vCPUs (Intel Xeon).", "melt, quench and vibrations of the glass with PET-MAD, 6 runs (117 atoms): 1,883 to 2,246 s each on 4 vCPUs (AMD EPYC).", "r²SCAN relaxation of the glass in our DFT code, 6 runs (117 atoms): 267 to 986 s each on 16 vCPUs (Intel Xeon).", "levels of the glass in our DFT code, once with HSE06 and twice with dielectric-dependent PBE0, 6 runs (117 atoms): 389 to 621 s each on 16 vCPUs (Intel Xeon).", "melt and quench of the insulator on the channel with PET-MAD, 10 runs (291 atoms): 505 to 1,709 s each on 16 vCPUs (AMD EPYC, Intel Xeon).", "r²SCAN relaxation of the stack in our DFT code, 10 runs (387 atoms): 194 to 575 s each on 16 vCPUs (Intel Xeon)."]}